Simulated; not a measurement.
{"series": "the step X–H + H′₂ → X–H′ + HH′ (X is the site's own atom), at the dangling bonds in a stack of Al₂O₃ on As-terminated In₀.₅Ga₀.₅As(001)", "what_changes": "the site", "about": "These values are gathered from the members' own records, and the series may have further members that aren't given here. A pair of members is compared in the methods that have both. The methods disagree on it if two put it in opposite orders, each by more than any stated margin, and it's otherwise too close to tell if one is within that margin. Signs are counted likewise. A percentage is null where the mean size is within the margin. Agreement between methods doesn't show that they're right.", "quantities": [{"quantity": "the barrier from the start, in eV", "methods_and_checks": ["Plane-wave PAW DFT, with waves that fade out about a cutoff of 510 eV and end at 561, the one k-point (¼, ¼, ¼) and 0.01 eV of Gaussian smearing. A learned potential proposed each route, and r²SCAN and HSE06 each relaxed its ends and its elastic band, unless a member's note says otherwise. The other hybrids are single points on HSE06's path, and the other functionals on r²SCAN's. Each member has its own lowest route, so the partner atoms can differ, as well as what the series changes. A route has a start and an end. Each is this route's own local minimum, with the reactants or the products side by side, and their lowest form can lie well under it. Against 10 measured activation energies of H₂'s reaction with dangling bonds and of the H's loss, with zero-point terms, HSE06 was 0.35 eV off on average (16% of their size). That missed our marks, but beat predicting no change between like cases. The others' mean misses were: HISS 0.36 eV (17%), r²SCAN 0.39 eV (18%). At the Si and Ge of a channel, its barriers counted from H₂ in the gas were on average 0.33 eV too low (21%), and its energies to free an H atom 0.48 eV too high (18%). Some of the measured barriers count from H₂ dissolved in the oxide, which could move that first error by 0.1 eV (6%) either way. Those are all in Si, SiGe, SiC or SiO₂, and no other material's, passivant's or step's energy was checked. On Al₂O₃ on As-terminated In₀.₅Ga₀.₅As(001): Its faces' As was allowed to bond to the film's metal but not to O, which sets a large dipole. Seven As atoms there are threefold. In HSE06 the film's bands, and probably its defects' levels with them, lie 1.7 eV lower against the channel than on a cation-terminated (001) face, and the barrier for electrons is 1.1 eV in place of 2.8. Measured barriers are nearer the latter."], "members": [{"member": "a dangling bond on As, backed by one Al, one Ga and one In, at H106, 1.1 Å into the In₀.₅Ga₀.₅As from interface 1, the upper As-terminated (001) face of In₀.₅Ga₀.₅As under Al₂O₃", "note": "In HSE06 and r²SCAN the program warned that an end may lie above its minimum, which would make the barrier from it too low. In HSE06 and r²SCAN the path passes a well of at least 0.71 eV, so it is more than one step, and only one of its tops was climbed. In r²SCAN the path dips at least 0.09 eV under its end on that side of the top, so the barrier from that dip is higher.", "HSE06": 0.85, "HISS": 1.05, "r²SCAN": 0.72, "r²SCAN+rVV10": 0.71, "RPBE": 0.57}, {"member": "a dangling bond on As, backed by one As, one Ga and one In, at H105, 1.3 Å into the In₀.₅Ga₀.₅As from interface 1, the upper As-terminated (001) face of In₀.₅Ga₀.₅As under Al₂O₃", "HSE06": 2.28, "HISS": 2.53, "r²SCAN": 2.14, "r²SCAN+rVV10": 2.14, "RPBE": 2.05}, {"member": "a dangling bond on As, backed by one As, one Ga and one In, at H108, 1.4 Å into the In₀.₅Ga₀.₅As from interface 2, the lower As-terminated (001) face of In₀.₅Ga₀.₅As under Al₂O₃", "note": "In HSE06 and r²SCAN the program warned that an end may lie above its minimum, which would make the barrier from it too low. In HSE06 the path passes a well of at least 0.58 eV, so it is more than one step, and only one of its tops was climbed. In HSE06 the path dips at least 0.39 eV under its start on that side of the top, so the barrier from that dip is higher. In r²SCAN the path passes a well of at least 0.64 eV, so it is more than one step, and only one of its tops was climbed. In r²SCAN the path dips at least 0.40 eV under its start on that side of the top, so the barrier from that dip is higher.", "HSE06": 0.88, "HISS": 1.04, "r²SCAN": 0.78, "r²SCAN+rVV10": 0.76, "RPBE": 0.64}], "agreement": {"margin": 0.05, "all methods": {"on_each_member's_sign": {"agree": 3, "disagree": 0}, "on_each_pair's_order": {"agree": 2, "disagree": 0, "too_close_to_tell": 1}}, "HISS against HSE06": {"on_each_member's_sign": {"agree": 3, "disagree": 0}, "on_each_pair's_order": {"agree": 2, "disagree": 0, "too_close_to_tell": 1}, "mean_difference": 0.203, "mean_absolute_difference_as_percent_of_the_mean_size": 15.2, "mean_absolute_difference_in_changes_between_members_as_percent_of_their_mean_size": 6.3}, "r²SCAN against HSE06": {"on_each_member's_sign": {"agree": 3, "disagree": 0}, "on_each_pair's_order": {"agree": 2, "disagree": 0, "too_close_to_tell": 1}, "mean_difference": -0.123, "mean_absolute_difference_as_percent_of_the_mean_size": 9.2, "mean_absolute_difference_in_changes_between_members_as_percent_of_their_mean_size": 2.8}, "r²SCAN+rVV10 against HSE06": {"on_each_member's_sign": {"agree": 3, "disagree": 0}, "on_each_pair's_order": {"agree": 2, "disagree": 0, "too_close_to_tell": 1}, "mean_difference": -0.133, "mean_absolute_difference_as_percent_of_the_mean_size": 10.0, "mean_absolute_difference_in_changes_between_members_as_percent_of_their_mean_size": 1.4}, "RPBE against HSE06": {"on_each_member's_sign": {"agree": 3, "disagree": 0}, "on_each_pair's_order": {"agree": 2, "disagree": 0, "too_close_to_tell": 1}, "mean_difference": -0.25, "mean_absolute_difference_as_percent_of_the_mean_size": 18.7, "mean_absolute_difference_in_changes_between_members_as_percent_of_their_mean_size": 3.5}}}, {"quantity": "the reverse barrier, in eV", "methods_and_checks": ["Plane-wave PAW DFT, with waves that fade out about a cutoff of 510 eV and end at 561, the one k-point (¼, ¼, ¼) and 0.01 eV of Gaussian smearing. A learned potential proposed each route, and r²SCAN and HSE06 each relaxed its ends and its elastic band, unless a member's note says otherwise. The other hybrids are single points on HSE06's path, and the other functionals on r²SCAN's. Each member has its own lowest route, so the partner atoms can differ, as well as what the series changes. A route has a start and an end. Each is this route's own local minimum, with the reactants or the products side by side, and their lowest form can lie well under it. Against 10 measured activation energies of H₂'s reaction with dangling bonds and of the H's loss, with zero-point terms, HSE06 was 0.35 eV off on average (16% of their size). That missed our marks, but beat predicting no change between like cases. The others' mean misses were: HISS 0.36 eV (17%), r²SCAN 0.39 eV (18%). At the Si and Ge of a channel, its barriers counted from H₂ in the gas were on average 0.33 eV too low (21%), and its energies to free an H atom 0.48 eV too high (18%). Some of the measured barriers count from H₂ dissolved in the oxide, which could move that first error by 0.1 eV (6%) either way. Those are all in Si, SiGe, SiC or SiO₂, and no other material's, passivant's or step's energy was checked. On Al₂O₃ on As-terminated In₀.₅Ga₀.₅As(001): Its faces' As was allowed to bond to the film's metal but not to O, which sets a large dipole. Seven As atoms there are threefold. In HSE06 the film's bands, and probably its defects' levels with them, lie 1.7 eV lower against the channel than on a cation-terminated (001) face, and the barrier for electrons is 1.1 eV in place of 2.8. Measured barriers are nearer the latter."], "members": [{"member": "a dangling bond on As, backed by one Al, one Ga and one In, at H106, 1.1 Å into the In₀.₅Ga₀.₅As from interface 1, the upper As-terminated (001) face of In₀.₅Ga₀.₅As under Al₂O₃", "note": "In HSE06 and r²SCAN the program warned that an end may lie above its minimum, which would make the barrier from it too low. In HSE06 and r²SCAN the path passes a well of at least 0.71 eV, so it is more than one step, and only one of its tops was climbed. In r²SCAN the path dips at least 0.09 eV under its end on that side of the top, so the barrier from that dip is higher.", "HSE06": 0.85, "HISS": 1.05, "r²SCAN": 0.72, "r²SCAN+rVV10": 0.71, "RPBE": 0.57}, {"member": "a dangling bond on As, backed by one As, one Ga and one In, at H105, 1.3 Å into the In₀.₅Ga₀.₅As from interface 1, the upper As-terminated (001) face of In₀.₅Ga₀.₅As under Al₂O₃", "HSE06": 1.75, "HISS": 1.98, "r²SCAN": 1.68, "r²SCAN+rVV10": 1.68, "RPBE": 1.57}, {"member": "a dangling bond on As, backed by one As, one Ga and one In, at H108, 1.4 Å into the In₀.₅Ga₀.₅As from interface 2, the lower As-terminated (001) face of In₀.₅Ga₀.₅As under Al₂O₃", "note": "In HSE06 and r²SCAN the program warned that an end may lie above its minimum, which would make the barrier from it too low. In HSE06 the path passes a well of at least 0.58 eV, so it is more than one step, and only one of its tops was climbed. In HSE06 the path dips at least 0.39 eV under its start on that side of the top, so the barrier from that dip is higher. In r²SCAN the path passes a well of at least 0.64 eV, so it is more than one step, and only one of its tops was climbed. In r²SCAN the path dips at least 0.40 eV under its start on that side of the top, so the barrier from that dip is higher.", "HSE06": 0.88, "HISS": 1.04, "r²SCAN": 0.78, "r²SCAN+rVV10": 0.76, "RPBE": 0.64}], "agreement": {"margin": 0.05, "all methods": {"on_each_member's_sign": {"agree": 3, "disagree": 0}, "on_each_pair's_order": {"agree": 2, "disagree": 0, "too_close_to_tell": 1}}, "HISS against HSE06": {"on_each_member's_sign": {"agree": 3, "disagree": 0}, "on_each_pair's_order": {"agree": 2, "disagree": 0, "too_close_to_tell": 1}, "mean_difference": 0.197, "mean_absolute_difference_as_percent_of_the_mean_size": 17.0, "mean_absolute_difference_in_changes_between_members_as_percent_of_their_mean_size": 7.8}, "r²SCAN against HSE06": {"on_each_member's_sign": {"agree": 3, "disagree": 0}, "on_each_pair's_order": {"agree": 2, "disagree": 0, "too_close_to_tell": 1}, "mean_difference": -0.1, "mean_absolute_difference_as_percent_of_the_mean_size": 8.6, "mean_absolute_difference_in_changes_between_members_as_percent_of_their_mean_size": 6.7}, "r²SCAN+rVV10 against HSE06": {"on_each_member's_sign": {"agree": 3, "disagree": 0}, "on_each_pair's_order": {"agree": 2, "disagree": 0, "too_close_to_tell": 1}, "mean_difference": -0.11, "mean_absolute_difference_as_percent_of_the_mean_size": 9.5, "mean_absolute_difference_in_changes_between_members_as_percent_of_their_mean_size": 7.8}, "RPBE against HSE06": {"on_each_member's_sign": {"agree": 3, "disagree": 0}, "on_each_pair's_order": {"agree": 2, "disagree": 0, "too_close_to_tell": 1}, "mean_difference": -0.233, "mean_absolute_difference_as_percent_of_the_mean_size": 20.1, "mean_absolute_difference_in_changes_between_members_as_percent_of_their_mean_size": 11.1}}}, {"quantity": "the reaction energy, in eV", "methods_and_checks": ["Plane-wave PAW DFT, with waves that fade out about a cutoff of 510 eV and end at 561, the one k-point (¼, ¼, ¼) and 0.01 eV of Gaussian smearing. A learned potential proposed each route, and r²SCAN and HSE06 each relaxed its ends and its elastic band, unless a member's note says otherwise. The other hybrids are single points on HSE06's path, and the other functionals on r²SCAN's. Each member has its own lowest route, so the partner atoms can differ, as well as what the series changes. A route has a start and an end. Each is this route's own local minimum, with the reactants or the products side by side, and their lowest form can lie well under it. Against 10 measured activation energies of H₂'s reaction with dangling bonds and of the H's loss, with zero-point terms, HSE06 was 0.35 eV off on average (16% of their size). That missed our marks, but beat predicting no change between like cases. The others' mean misses were: HISS 0.36 eV (17%), r²SCAN 0.39 eV (18%). At the Si and Ge of a channel, its barriers counted from H₂ in the gas were on average 0.33 eV too low (21%), and its energies to free an H atom 0.48 eV too high (18%). Some of the measured barriers count from H₂ dissolved in the oxide, which could move that first error by 0.1 eV (6%) either way. Those are all in Si, SiGe, SiC or SiO₂, and no other material's, passivant's or step's energy was checked. On Al₂O₃ on As-terminated In₀.₅Ga₀.₅As(001): Its faces' As was allowed to bond to the film's metal but not to O, which sets a large dipole. Seven As atoms there are threefold. In HSE06 the film's bands, and probably its defects' levels with them, lie 1.7 eV lower against the channel than on a cation-terminated (001) face, and the barrier for electrons is 1.1 eV in place of 2.8. Measured barriers are nearer the latter."], "members": [{"member": "a dangling bond on As, backed by one Al, one Ga and one In, at H106, 1.1 Å into the In₀.₅Ga₀.₅As from interface 1, the upper As-terminated (001) face of In₀.₅Ga₀.₅As under Al₂O₃", "note": "In HSE06 and r²SCAN the program warned that an end may lie above its minimum, which would make the barrier from it too low. In HSE06 and r²SCAN the path passes a well of at least 0.71 eV, so it is more than one step, and only one of its tops was climbed. In r²SCAN the path dips at least 0.09 eV under its end on that side of the top, so the barrier from that dip is higher.", "HSE06": 0.0, "HISS": 0.0, "r²SCAN": 0.0, "r²SCAN+rVV10": 0.0, "RPBE": 0.0}, {"member": "a dangling bond on As, backed by one Al, one Ga and one In, at H107, 1.0 Å into the In₀.₅Ga₀.₅As from interface 2, the lower As-terminated (001) face of In₀.₅Ga₀.₅As under Al₂O₃", "note": "In HSE06 and r²SCAN the program warned that an end may lie above its minimum, which would make the barrier from it too low. In HSE06 the path passes a well of at least 1.06 eV, so it is more than one step, and only one of its tops was climbed. In HSE06 the path dips at least 0.22 eV under its end on that side of the top, so the barrier from that dip is higher. In r²SCAN the path passes a well of at least 0.68 eV, so it is more than one step, and only one of its tops was climbed.", "HSE06": 0.0, "HISS": 0.0, "r²SCAN": 0.0, "r²SCAN+rVV10": 0.0, "RPBE": 0.0}, {"member": "a dangling bond on As, backed by one As, one Ga and one In, at H105, 1.3 Å into the In₀.₅Ga₀.₅As from interface 1, the upper As-terminated (001) face of In₀.₅Ga₀.₅As under Al₂O₃", "HSE06": 0.53, "HISS": 0.55, "r²SCAN": 0.46, "r²SCAN+rVV10": 0.46, "RPBE": 0.47}, {"member": "a dangling bond on As, backed by one As, one Ga and one In, at H108, 1.4 Å into the In₀.₅Ga₀.₅As from interface 2, the lower As-terminated (001) face of In₀.₅Ga₀.₅As under Al₂O₃", "note": "In HSE06 and r²SCAN the program warned that an end may lie above its minimum, which would make the barrier from it too low. In HSE06 the path passes a well of at least 0.58 eV, so it is more than one step, and only one of its tops was climbed. In HSE06 the path dips at least 0.39 eV under its start on that side of the top, so the barrier from that dip is higher. In r²SCAN the path passes a well of at least 0.64 eV, so it is more than one step, and only one of its tops was climbed. In r²SCAN the path dips at least 0.40 eV under its start on that side of the top, so the barrier from that dip is higher.", "HSE06": 0.0, "HISS": 0.0, "r²SCAN": 0.0, "r²SCAN+rVV10": 0.0, "RPBE": 0.0}], "agreement": {"margin": 0.05, "all methods": {"on_each_member's_sign": {"agree": 1, "disagree": 0, "too_close_to_tell": 3}, "on_each_pair's_order": {"agree": 3, "disagree": 0, "too_close_to_tell": 3}}, "HISS against HSE06": {"on_each_member's_sign": {"agree": 1, "disagree": 0, "too_close_to_tell": 3}, "on_each_pair's_order": {"agree": 3, "disagree": 0, "too_close_to_tell": 3}, "mean_difference": 0.005, "mean_absolute_difference_as_percent_of_the_mean_size": 3.8, "mean_absolute_difference_in_changes_between_members_as_percent_of_their_mean_size": 3.8}, "r²SCAN against HSE06": {"on_each_member's_sign": {"agree": 1, "disagree": 0, "too_close_to_tell": 3}, "on_each_pair's_order": {"agree": 3, "disagree": 0, "too_close_to_tell": 3}, "mean_difference": -0.0175, "mean_absolute_difference_as_percent_of_the_mean_size": 13.2, "mean_absolute_difference_in_changes_between_members_as_percent_of_their_mean_size": 13.2}, "r²SCAN+rVV10 against HSE06": {"on_each_member's_sign": {"agree": 1, "disagree": 0, "too_close_to_tell": 3}, "on_each_pair's_order": {"agree": 3, "disagree": 0, "too_close_to_tell": 3}, "mean_difference": -0.0175, "mean_absolute_difference_as_percent_of_the_mean_size": 13.2, "mean_absolute_difference_in_changes_between_members_as_percent_of_their_mean_size": 13.2}, "RPBE against HSE06": {"on_each_member's_sign": {"agree": 1, "disagree": 0, "too_close_to_tell": 3}, "on_each_pair's_order": {"agree": 3, "disagree": 0, "too_close_to_tell": 3}, "mean_difference": -0.015, "mean_absolute_difference_as_percent_of_the_mean_size": 11.3, "mean_absolute_difference_in_changes_between_members_as_percent_of_their_mean_size": 11.3}}}, {"quantity": "the top's height over the separated reactants, with the site neutral, any molecule in the gas and any carrier at the band edge of In₀.₅Ga₀.₅As, in eV", "methods_and_checks": ["Plane-wave PAW DFT, with waves that fade out about a cutoff of 510 eV and end at 561, the one k-point (¼, ¼, ¼) and 0.01 eV of Gaussian smearing. A learned potential proposed each route, and r²SCAN and HSE06 each relaxed its ends and its elastic band, unless a member's note says otherwise. The other hybrids are single points on HSE06's path, and the other functionals on r²SCAN's. Each member has its own lowest route, so the partner atoms can differ, as well as what the series changes. A route has a start and an end. Each is this route's own local minimum, with the reactants or the products side by side, and their lowest form can lie well under it. Against 10 measured activation energies of H₂'s reaction with dangling bonds and of the H's loss, with zero-point terms, HSE06 was 0.35 eV off on average (16% of their size). That missed our marks, but beat predicting no change between like cases. The others' mean misses were: HISS 0.36 eV (17%), r²SCAN 0.39 eV (18%). At the Si and Ge of a channel, its barriers counted from H₂ in the gas were on average 0.33 eV too low (21%), and its energies to free an H atom 0.48 eV too high (18%). Some of the measured barriers count from H₂ dissolved in the oxide, which could move that first error by 0.1 eV (6%) either way. Those are all in Si, SiGe, SiC or SiO₂, and no other material's, passivant's or step's energy was checked. On Al₂O₃ on As-terminated In₀.₅Ga₀.₅As(001): Its faces' As was allowed to bond to the film's metal but not to O, which sets a large dipole. Seven As atoms there are threefold. In HSE06 the film's bands, and probably its defects' levels with them, lie 1.7 eV lower against the channel than on a cation-terminated (001) face, and the barrier for electrons is 1.1 eV in place of 2.8. Measured barriers are nearer the latter."], "members": [{"member": "a dangling bond on As, backed by one Al, one Ga and one In, at H106, 1.1 Å into the In₀.₅Ga₀.₅As from interface 1, the upper As-terminated (001) face of In₀.₅Ga₀.₅As under Al₂O₃", "note": "In HSE06 and r²SCAN the program warned that an end may lie above its minimum, which would make the barrier from it too low. In HSE06 and r²SCAN the path passes a well of at least 0.71 eV, so it is more than one step, and only one of its tops was climbed. In r²SCAN the path dips at least 0.09 eV under its end on that side of the top, so the barrier from that dip is higher.", "HSE06": 1.41, "HISS": 1.55, "r²SCAN": 1.24, "r²SCAN+rVV10": 1.14, "RPBE": 1.47}, {"member": "a dangling bond on As, backed by one As, one Ga and one In, at H105, 1.3 Å into the In₀.₅Ga₀.₅As from interface 1, the upper As-terminated (001) face of In₀.₅Ga₀.₅As under Al₂O₃", "HSE06": 2.45, "HISS": 2.65, "r²SCAN": 2.26, "r²SCAN+rVV10": 2.15, "RPBE": 2.47}, {"member": "a dangling bond on As, backed by one As, one Ga and one In, at H108, 1.4 Å into the In₀.₅Ga₀.₅As from interface 2, the lower As-terminated (001) face of In₀.₅Ga₀.₅As under Al₂O₃", "note": "In HSE06 and r²SCAN the program warned that an end may lie above its minimum, which would make the barrier from it too low. In HSE06 the path passes a well of at least 0.58 eV, so it is more than one step, and only one of its tops was climbed. In HSE06 the path dips at least 0.39 eV under its start on that side of the top, so the barrier from that dip is higher. In r²SCAN the path passes a well of at least 0.64 eV, so it is more than one step, and only one of its tops was climbed. In r²SCAN the path dips at least 0.40 eV under its start on that side of the top, so the barrier from that dip is higher.", "HSE06": 1.09, "HISS": 1.2, "r²SCAN": 0.92, "r²SCAN+rVV10": 0.81, "RPBE": 1.11}], "agreement": {"margin": 0.05, "all methods": {"on_each_member's_sign": {"agree": 3, "disagree": 0}, "on_each_pair's_order": {"agree": 3, "disagree": 0}}, "HISS against HSE06": {"on_each_member's_sign": {"agree": 3, "disagree": 0}, "on_each_pair's_order": {"agree": 3, "disagree": 0}, "mean_difference": 0.15, "mean_absolute_difference_as_percent_of_the_mean_size": 9.1, "mean_absolute_difference_in_changes_between_members_as_percent_of_their_mean_size": 6.6}, "r²SCAN against HSE06": {"on_each_member's_sign": {"agree": 3, "disagree": 0}, "on_each_pair's_order": {"agree": 3, "disagree": 0}, "mean_difference": -0.177, "mean_absolute_difference_as_percent_of_the_mean_size": 10.7, "mean_absolute_difference_in_changes_between_members_as_percent_of_their_mean_size": 1.5}, "r²SCAN+rVV10 against HSE06": {"on_each_member's_sign": {"agree": 3, "disagree": 0}, "on_each_pair's_order": {"agree": 3, "disagree": 0}, "mean_difference": -0.283, "mean_absolute_difference_as_percent_of_the_mean_size": 17.2, "mean_absolute_difference_in_changes_between_members_as_percent_of_their_mean_size": 2.2}, "RPBE against HSE06": {"on_each_member's_sign": {"agree": 3, "disagree": 0}, "on_each_pair's_order": {"agree": 3, "disagree": 0}, "mean_difference": 0.0333, "mean_absolute_difference_as_percent_of_the_mean_size": 2.0, "mean_absolute_difference_in_changes_between_members_as_percent_of_their_mean_size": 2.9}}}]}